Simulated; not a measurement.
{"formula": "Y6GeS4", "space_group": "Cmcm", "property": "optical response and colour of a metal", "method": {"name": "r²SCAN", "program": "dft", "known_error": "In our tests on 21 metals, its reflectance near 633 nm missed the measured one by 4 percentage points in the median, but by 19 to 28 in copper, TiN and AuAl₂, and in an earlier test by 38 in VN."}, "notes": ["The spectrum is that of independent particles, without local fields or spin–orbit coupling. The free electrons' damping isn't calculated, but taken as 0.1 eV. The transitions between bands are smeared by 0.1 eV, and their lifetimes, which would smooth peaks and dips, are left out.", "A reflectance is a flat surface's at normal incidence, and the colour is that of its mirror reflection in daylight. They and ε are means over polarisations. The film is free-standing and has that mean ε, and the sunlight is AM1.5G. The sphere is far smaller than the wavelength, and a value for a range is a mean over photon energy.", "The lowest plasmon is taken as the first energy at which ε₁ rises through zero with an ε₂ under 2, or under 5 if that zero is sharp. The strongest peak of energy loss can lie far higher. Over 8 eV ε₁ often grazes zero, so the plasmon can be many eV wide, and another zero could have counted. Its energy hasn't been tested against measurement."], "values": {"unscreened_plasma_energy_of_free_electrons_eV": 2.23, "least_unscreened_plasma_energy_over_polarisations_eV": 1.72, "polarisation_of_plasmon_and_onset": "along b", "lowest_plasmon_eV": 16.97, "interband_onset_eV": null, "reflectance_percent": {"450 nm": 39, "550 nm": 38, "633 nm": 53, "650 nm": 54}, "permittivity_at_633_nm": {"ε1": -4.4, "ε2": 7.7}, "interband_ε2": {"0.5 eV": 65, "0.75 eV": 38, "1 eV": 29, "1.25 eV": 21, "1.5 eV": 17, "2 eV": 7.2, "3 eV": 5.4, "5 eV": 4.5}, "plasmonic_quality_−ε1/ε2_at_633_nm": 0.58, "colour_CIELAB": {"L*": 71, "a*": 8, "b*": 3, "C*": 9}, "sunlight_absorbed_by_an_opaque_piece_percent": 46, "daylight_through_a_10_nm_film_percent": 49, "width_of_hyperbolic_range_eV": 0.0, "absorption_of_a_small_sphere_in_water_um2_per_um3": {"400 to 700 nm": 32, "700 to 1350 nm": 7.9}, "mean_interband_ε2_from_800_to_2500_nm": 31}, "structure": {"cell": {"a": 3.957, "b": 12.801, "c": 19.808}, "sites": [["Y", "4a", 0, 0, 0], ["Y", "4c", 0, 0.1698, 0.25], ["Y", "8f", 0, 0.2723, 0.5854], ["Y", "8f", 0, 0.4513, 0.165], ["Ge", "4c", 0, 0.8345, 0.25], ["S", "8f", 0, 0.0905, 0.124], ["S", "8f", 0, 0.3621, 0.0402]], "relaxed_in": "r²SCAN", "starting_structure": "a calculated one from the Alexandria database"}, "ground_state": {"method": "r²SCAN", "program": "dft", "energy_above_hull_meV_per_atom": 24, "magnetic_order": "none"}, "notes_on_the_results": {"notes": ["The free electrons' plasma energy is 2.23 eV (2.4 along a, 2.5 along b and 1.7 along c). The plasmon is given for light polarised along b, where the crystal conducts best. That polarisation's ε₁ first rises through zero at 2.16 eV, but with an ε₂ of 7.1 that is too damped to count as a plasmon. The lowest zero that is sharp, or has little loss, is the plasmon at 16.97 eV.", "For light polarised along b, the ε₂ of the transitions between bands is already over 1 at 0.3 eV, the lowest energy that is looked at, so no onset is given. A clear window, in which it stays under 1 just above the plasmon, is looked for only where the plasmon lies under 5 eV.", "At 633 nm, by axis, ε is −2.2 + 7.6i along a, −2.4 + 7.5i along b and −8.8 + 8.1i along c. Depending on the polarisation, it reflects 45% along a, 46% along b and 68% along c, a contrast of 23 points.", "Between 0.5 and 5 eV, a small sphere of it in water absorbs with its most prominent peak at 3.00 eV, where its cross-section for each volume is 47 μm² per μm³ and ε is −1.2 + 5.6i for the polarisation that absorbs most. The sphere's plasmon needs ε₁ near −3.5 and a small ε₂.", "From 7.28 eV to 7.74 eV, ε₁ is negative for one polarisation and positive for another, and that is the widest of several such stretches. But to count as hyperbolic it has to be larger in size than ε₂ in both, and no such range is 0.05 eV wide. Within that stretch it comes nearest at 7.40 eV, where ε is −0.31 + 5.9i along a, 0.23 + 5.5i along b and 1.1 + 6.1i along c."]}, "run_times": {"this_property": ["r²SCAN single point with independent-particle optics (22 atoms, 225 k-points, 306 bands, k·p interpolation between the k-points): 2.5 min on 16 vCPUs (AMD EPYC)."]}}